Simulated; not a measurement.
{"formula": "Ca5V3O12(O2)", "space_group": "P6_3/m", "property": "surface energy and work function", "of": {"face": "(1 0 -1 1)", "terminations": ["O (out of 4 O), with half a plane of Ca at 0.57 Å, half a plane of O at 1.02 Å and CaVO at 1.38 Å beneath it as cut", "half a plane of O, with half a plane of Ca at 0.55 Å, 3 O (out of 4 O) at 1.01 Å and CaVO at 1.36 Å beneath it as cut"]}, "method": {"name": "r²SCAN on a slab", "program": "dft", "known_error": "In our r²SCAN tests on four faces of Fe and Ni, work functions were 0.25 to 1.0 eV too low, and Fe's mean surface energy matched measurement; other magnets' are untested."}, "notes": ["The slab was started in the crystal's magnetic order, and no other was tried at the face.", "The surface stress is rough: in our test on one face of a metal, it went from 0.8 to 1.9 N/m with the mesh and the thickness.", "The moments are sizes, for each element's outermost atoms, however deep those lie. Each is within a sphere whose radius is about 0.4 of its atom's shortest bond, so a change in that bond at the face changes the value by that alone.", "The cut isn't flat, but goes round some atoms.", "The slab's two sides differ, so its energy and stress are their means, and any pair of numbers is in the order of the terminations.", "The slab is bare and stoichiometric. A learned potential (PET-OMat) chose its cut and starting positions, from which r²SCAN relaxed it, with its middle held. A reconstruction may have been missed, and no other thickness was tried.", "The remaining notes are on the crystal's structure and ground state.", "r²SCAN can give a metal moments that are too large, or that the real one lacks, and can choose the wrong order."], "caution": "Some of these results are doubtful; see the notes after them.", "values": {"mean_surface_energy_J_per_m2": 0.73, "work_function_eV": [4.24, 5.31], "mean_tensile_surface_stress_averaged_over_directions_N_per_m": 0.6, "outer_atoms_move_out_from_slab_middle_A": [{"O": -0.19}, {"O": {"least": -0.09, "greatest": 0.62}}], "moment_within_spheres_of_topmost_atoms_μB": [{"O": 0.0}, {"O": {"least": 0, "greatest": 0.41}}], "their_moment_within_spheres_in_the_crystal_μB": [{"O": 0.0}, {"O": {"least": 0, "greatest": 0.33}}]}, "structure": {"cell": {"a": 9.866, "c": 6.912}, "sites": [["Ca", "4f", "1/3", "2/3", 0.0026], ["Ca", "6h", 0.2527, 0.0149, 0.25], ["V", "6h", 0.4058, 0.3754, 0.25], ["O", "4e", 0, 0, 0.095], ["O", "6h", 0.1651, 0.6635, 0.25], ["O", "6h", 0.5287, 0.1366, 0.25], ["O", "12i", 0.0883, 0.3421, 0.5548]], "relaxed_in": "r²SCAN", "starting_structure": "a guess, made by putting other elements into another crystal's structure, and relaxing or resizing it with learned potentials", "slab": {"atoms": 88, "thickness_A": 10.7, "surface_cell": {"a": 9.87, "b": 12.05, "gamma": 65.8}}}, "ground_state": {"method": "r²SCAN", "program": "dft", "energy_above_hull_meV_per_atom": 0, "magnetic_order": "ferromagnetic", "kind_of_order_is_decided_in_this_method": false}, "notes_on_the_results": {"notes": ["Relaxing moves O atoms by up to 2.1 Å, so the values are of a face that has rearranged, and may no longer end as it was cut.", "The slab has a gap of 0.11 eV, at whose middle the Fermi level is taken.", "The cut breaks 15.7 Ca–O (2.34 to 2.65 Å) bonds per nm², besides 3.7 Ca–O (3.13 Å) contacts, for the two new faces together.", "The remaining notes are on the crystal's structure and ground state.", "The magnetic order is undecided, since the lowest states are too close to rank with confidence.", "The crystal's O₂ or O₃ groups have unpaired electrons, which r²SCAN spreads into a band. The superoxides of K, Rb and Cs are really insulators (Kováčik et al., 2012, arXiv:1206.1423), and this crystal may well be one too."]}, "run_times": {"this_property": ["The learned potential PET-OMat, first guess at the structure, which DFT may not use (44 atoms): 13 s on 4 vCPUs (AMD EPYC).", "The learned potential PET-OMat, screening and relaxations of candidate slabs, 4 runs: from 5.3 min (at most 96 atoms, 1 face) to 31 min (at most 178 atoms, 9 faces) on 16 vCPUs (AMD EPYC), summing to 53 min.", "r²SCAN relaxation in a fixed cell, 3 runs (88 atoms, spin-polarised, cell with vacuum): from 3.3 min (16 k-points, 8 steps) to 5.5 min (12 k-points, 7 steps) on 16 vCPUs (AMD EPYC), summing to 13 min.", "r²SCAN single point, 6 runs (spin-polarised): from 75 s (44 atoms, 360 k-points) to 85 min (44 atoms, 390 k-points) on 16 vCPUs (AMD EPYC), summing to 1.8 h.", "r²SCAN single point with band energies, 2 runs (88 atoms, spin-polarised, cell with vacuum): 6.3 min (36 k-points, bands at 6 k-points) and 12 min (30 k-points, bands at 14 k-points) on 16 vCPUs (AMD EPYC).", "Together these used 51 vCPU-hours.", "These runs were for 3 cuts of its faces together."]}}